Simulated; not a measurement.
{"material": "amorphous Ga₄₇In₂₉Sn₂₄ oxide", "nominal_atomic_percent": {"Ga": 17.94, "In": 11.07, "O": 61.83, "Sn": 9.16}, "how_its_cells_were_made": "The learned potential PET-MAD-S 1.6 cooled 6 melts of about 99 atoms (starting temperature 3400 to 3800 K) at 76 to 84 K/ps, with its pressure corrected to DFT's, to 45% of their starting temperature, and then to 300 K in a few ps. VASP, in r²SCAN+rVV10 without spin, then relaxed each glass's atoms and volume at 0 K. Springs kept the hot anions from pairing. So fast a quench leaves more disorder than a real glass has, and the composition may really crystallise or unmix.", "cells": 6, "density": {"method": "The volume that VASP's r²SCAN+rVV10 gave after the learned potential's quench.", "known_error": "It was 4% from the measured density (root mean square) in 45 oxide glasses and dense films.", "g_per_cm3": 6.18}, "thermal_conductivity": {"method": "Calculated by the harmonic theory of Allen and Feldman, in r²SCAN+rVV10 without spin, by our plane-wave PAW DFT code. That relaxed each cell's atoms again at its volume, to 0.003 eV/Å, and found its force constants by perturbation theory, at 500 eV and Γ. They were interpolated to 4×4×4 wavevectors, with the long-ranged forces of the Born charges. A mode's diffusivity sums its couplings to the others by the heat flux, and we gave that sum's delta function a Gaussian's standard deviation of 1 to 1.1 meV, which is four spacings of the lower half of the modes. The modes have Bose–Einstein statistics, and the structure is frozen at every temperature. Anharmonicity, the long free paths of sound waves, any electrons' heat and a film's interfaces are left out.", "known_error": "It usually reads low, and it failed its check on films. For about 55 bulk oxide glasses at room temperature, it gave a median 0.8 of the measured value, and 0.65 to 1.1 for eight in ten. About a quarter of those were measured as diffusivities, which we multiplied by our own heat capacities. For 19 oxide and nitride films the median was 0.8 too, but that range was 0.5 to 1.6, and it predicted the changes between one laboratory's films no better than assuming none. In–Zn and In–Ga–Zn oxides read 0.45 to 0.75, and no oxide of Hf or Zr could be checked. Other temperatures are nearly unchecked, and the cold values can be much lower still, as Si₃N₄'s was at 100 K.", "numerical_tests": "In tests on three to fourteen oxide cells each, other k-points, a higher cutoff or HSE06 moved the value at 300 K by under 2%. Twice the atoms moved Al₂O₃'s by 2%, and SiO₂'s by −1 ± 8%. VASP's force constants, with our own sum, agreed within 3% in two cells.", "cautions": ["Some of these results are doubtful; see the notes after them."], "at_300_k_w_per_m_k": 0.83, "its_standard_error_over_the_cells": 0.02, "by_cell_at_300_k_w_per_m_k": {"1": 0.763, "2": 0.87, "3": 0.865, "4": 0.812, "5": 0.858, "6": 0.813}, "thermal_diffusivity_at_300_k_mm2_per_s": 0.326, "by_temperature_w_per_m_k": {"100 K": 0.455, "150 K": 0.604, "200 K": 0.707, "250 K": 0.779, "300 K": 0.83, "400 K": 0.892, "500 K": 0.927, "600 K": 0.947}, "notes_on_the_results": {"cautions": ["In cell 3, some interpolated modes away from Γ are imaginary, and are left out.", "In cell 3, halving or doubling the Gaussian changes the value at 300 K by 14%.", "In cell 3, halving or doubling the Gaussian changes the value at 100 K by 25%."]}}, "minimum_thermal_conductivity": {"method": "Cahill and Pohl's formula, for comparison, with the speeds of sound from Voigt's averages of VASP's r²SCAN+rVV10 elastic constants. For those a learned potential proposed how the ions follow a strain.", "known_error": "For about 75 oxides and nitrides, the value at 300 K was a median 1.0 times the measured one, and 0.7 to 1.6 for eight in ten. Such cells' Young's moduli average about a fifth under the measured ones, so the speeds are probably a tenth low.", "longitudinal_and_transverse_speeds_km_per_s": [5.24, 2.71], "at_300_k_w_per_m_k": 0.98, "at_high_temperature_w_per_m_k": 1.1}, "thermodynamics": {"method": "Our harmonic sums over the same r²SCAN+rVV10 modes of our DFT code, at constant volume.", "known_error": "They weren't checked against measurements. They leave out anharmonicity, expansion, the glass transition and the configurational entropy.", "heat_capacity_j_per_g_k": {"100 K": 0.174, "150 K": 0.258, "200 K": 0.325, "250 K": 0.375, "300 K": 0.411, "400 K": 0.458, "500 K": 0.484, "600 K": 0.5}, "vibrational_entropy_at_300_k_j_per_k_and_mole_of_atoms": 20.1, "zero_point_energy_mev_per_atom": 67.5}, "vibrations": {"method": "Our sums over the same harmonic r²SCAN+rVV10 modes and Allen–Feldman diffusivities of our DFT code, with the cells pooled. A participation ratio is 1 where all atoms share a mode's energy equally.", "known_error": "They weren't checked against measurements. In four cells of various glasses, VASP's wavenumbers agreed within about 5 cm⁻¹ (root mean square). So small a cell describes the lowest band poorly, and overstates a localised mode's participation ratio.", "columns": ["per cent of the modes", "their mean diffusivity in mm²/s", "per cent of the conductivity at 300 K", "their mean participation ratio at Γ", "per cent of the infrared intensity at Γ, by the Born charges of every cell"], "by_wavenumber_per_cm": {"0 to 50": [1.5, 1.082, 6.5, 0.19, 0.3], "50 to 100": [7.4, 0.527, 15.6, 0.27, 1.1], "100 to 150": [10.3, 0.435, 17.6, 0.32, 2.0], "150 to 200": [9.8, 0.385, 14.4, 0.38, 3.6], "200 to 250": [9.2, 0.317, 10.6, 0.4, 5.9], "250 to 300": [8.2, 0.263, 7.5, 0.4, 8.1], "300 to 350": [7.0, 0.22, 5.1, 0.35, 8.1], "350 to 400": [5.6, 0.211, 3.7, 0.27, 9.2], "400 to 450": [5.7, 0.227, 3.8, 0.26, 11.9], "450 to 500": [5.8, 0.257, 3.9, 0.26, 14.2], "500 to 550": [5.8, 0.241, 3.4, 0.25, 10.1], "550 to 600": [5.6, 0.224, 2.8, 0.23, 8.2], "600 to 650": [5.3, 0.21, 2.3, 0.22, 6.7], "650 to 700": [4.9, 0.185, 1.6, 0.18, 5.0], "700 to 750": [4.4, 0.135, 1.0, 0.13, 3.3], "750 to 800": [2.7, 0.069, 0.3, 0.07, 1.9], "800 to 850": [0.8, 0.024, 0.0, 0.03, 0.6], "850 to 900": [0.1, 0.004, 0.0, 0.02, 0.0]}}, "dielectric_response": {"method": "Perturbation theory in r²SCAN+rVV10 by our DFT code, on a shifted 2×2×2 mesh, with the ions' part from the harmonic modes at Γ. One soft mode can dominate that part in a cell, so these are medians over every cell.", "known_error": "These weren't themselves checked against measurements. In 356 oxide cells both constants were a median 2% above those of a method in VASP, whose static constant erred by about 25% against measured oxides. That one was 1.6 to 1.8 times too high for five of nine films with much La or Zr, and only 0.4 to 0.6 of the four highest measured constants, those of Nb₂O₅, SrTa₂O₆, LaLuO₃ and a bismuth borate.", "electronic_dielectric_constant": 4.06, "static_dielectric_constant": 15.4, "mean_born_charges_e": {"Ga": 3.04, "In": 3.28, "O": -2.07, "Sn": 4.03}}, "run_times": ["r²SCAN+rVV10 relaxation, perturbation theory with a field and Allen–Feldman sums in our DFT code, 6 runs (97 to 102 atoms): 439 to 673 s each on 16 vCPUs (AMD EPYC)."]}